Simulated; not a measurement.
{"formula": "Ca2CuO2F2", "space_group": "I4/mmm", "property": "band gap", "method": {"name": "HSE06, without phonons or spin–orbit coupling", "program": "dft", "known_error": "In our tests on nine magnetic oxides of copper, HSE06's gap was always wider than the measured one, by 1.4 eV on average."}, "notes": ["Whether the gap is direct is judged in the zone of the magnetic cell, which is twice as large as the crystal's primitive cell and folds its bands.", "Excitations within a partly filled d shell can absorb light far below this gap.", "The remaining notes are on the crystal's structure and ground state.", "r²SCAN can choose the wrong magnetic order, or give one to a crystal that really has none."], "structure": {"cell": {"a": 3.839, "c": 11.778}, "sites": [["Ca", "4e", 0, 0, 0.365], ["Cu", "2a", 0, 0, 0], ["O", "4c", 0, 0.5, 0], ["F", "4d", 0, 0.5, 0.25]], "relaxed_in": "r²SCAN", "starting_structure": "a calculated one, made by putting other elements into a structure from the Materials Project or the Crystallography Open Database and relaxing it with the learned potential PET-OMat"}, "values": {"band_gap_eV": 2.52, "gap_type": "indirect", "least_direct_gap_eV": 3.55, "sizes_of_the_largest_moments_within_atomic_spheres_μB": {"Cu": 0.65}}, "ground_state": {"method": "r²SCAN", "program": "dft", "energy_above_hull_meV_per_atom": 13, "band_gap_eV": 0.29, "magnetic_order": "antiferromagnetic"}, "run_times": {"this_property": ["HSE06 single point with band energies (14 atoms, 36 k-points, bands at 5 k-points, spin-polarised): 25 s on 16 vCPUs (AMD EPYC)."]}}